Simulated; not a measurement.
{"formula": "Ti4SnTe8", "space_group": "R-3m", "property": "magnetocrystalline anisotropy and orbital moments", "method": {"name": "r²SCAN with spin–orbit coupling, in the projected form, by second variation, summed by tetrahedra, without the spins' canting", "program": "dft", "known_error": "On 20 ferromagnetic metals in our tests, given their measured structures and orders, it had the measured easy direction for 16 and the anisotropy constant within a factor of two for 10, but another order can reverse its sign. r²SCAN has no unique form for spins that can tilt. On 60 random magnets with small cells, in the DFT code but with smearing, older PAW data and coarser k-meshes, the spin–orbit part in its multicollinear form, which we trust less, differed from the projected form's by a median of 21%, and had the other sign for 6."}, "notes": ["The anisotropy is for 0 K, and includes the dipolar energy. We haven't tested the orbital moments against measurements.", "An element's sites are numbered as they come in the structure.", "The remaining notes are on the crystal's structure and ground state.", "r²SCAN+rVV10 can give a metal moments that are too large, or that the real one lacks, and can choose the wrong order."], "caution": "The crystal's structure or ground state is in some doubt; see the notes after the results.", "structure": {"cell": {"a": 7.724, "c": 22.218}, "sites": [["Ti", "3a", 0, 0, 0], ["Ti", "9e", 0.5, 0, 0], ["Sn", "3b", 0, 0, 0.5], ["Te", "6c", 0, 0, 0.2577], ["Te", "18h", 0.1645, 0.8355, 0.0756]], "relaxed_in": "r²SCAN+rVV10", "starting_structure": "a calculated one from the Alexandria database"}, "values": {"anisotropy_constant_MJ_per_m3": -1.16, "anisotropy_energy_meV_per_magnetic_atom": -0.69, "easy_plane_at_right_angles_to": "c", "direction_is_clear_of_the_k_point_error": true, "spin_magnetisation_T": 0.07, "orbital_moments_μB": {"spins along c": {"Ti1": -0.007, "Ti2": -0.008, "Te1": 0.004, "Te2": 0.004}, "spins along a": {"Ti1": -0.013, "Ti2": -0.009, "Te1": 0.011, "Te2": 0.007}}}, "ground_state": {"method": "r²SCAN+rVV10", "program": "dft", "energy_above_hull_meV_per_atom": 64, "magnetic_order": "ferromagnetic", "kind_of_order_is_decided_in_this_method": false}, "notes_on_the_results": {"notes": ["Spin–orbit coupling is added to the collinear state by second variation. In r²SCAN the spin moments within atomic spheres are Ti1 0.69, Ti2 0.51, Te1 −0.07, Te2 −0.05 μB.", "The spins lie in the plane at right angles to c. Along c they cost 0.69 meV per magnetic atom more, so K = −1.16 MJ/m³, to within about 0.09 from the k-points and how they are summed.", "In meV per magnetic atom, the energy along a less that along c is made of −0.76 from spin–orbit coupling in second variation with smearing, +0.07 from removing the smearing and +0.00 from the dipolar fields between the atoms (without a sample's shape). Half the change in each element's spin–orbit energy is Ti −0.01, Sn −0.01, Te −0.58. That splits what two elements cause together equally between them, and would add up to the first part if second order were exact.", "Orbital moments are means over a site's atoms, projected on orthogonalised (Löwdin) atomic orbitals, in second variation, and positive where parallel to the atom's spin.", "The anisotropy field 2|K|/M would be 44.6 T, but no field, magnetic hardness or energy product is given as a value where μ₀M is under 0.2 T.", "The dipolar part is summed over the spin density of the run without spin–orbit coupling. It leaves out each atom's field on itself, taking an atom to be all the points that lie nearest to it.", "In its projected form, r²SCAN sees the spin density only along the direction that is being tested, so a tilt of the spins away from that direction has no exchange field. Symmetry lets the spins cant when they lie along some of these directions. The projected form leaves out the energy of that canting, which can exceed the whole anisotropy, and reverse its sign.", "The finest k-mesh has 2,700 points. The directions' energies are summed on it by tetrahedra, which have no smearing but converge more slowly with the k-mesh. The density, the spin and orbital moments and the elements' shares have a Gaussian smearing of 0.1 eV. The PAW data and the cutoff, of 396 eV, are the defaults of the DFT code.", "The remaining notes are on the crystal's structure and ground state.", "The magnetic order is undecided, since the lowest states are too close to rank with confidence."]}, "run_times": {"this_property": ["r²SCAN single point (13 atoms, 100 k-points, spin-polarised): 45 s on 4 vCPUs (Intel Xeon).", "NumPy and SciPy, dipolar sum over the spin density: 17 s on 4 vCPUs (Intel Xeon).", "r²SCAN single point with force-theorem magnetic anisotropy, continued from the converged state, 2 runs (13 atoms, 100 k-points, spin-polarised): 5.1 min (800-point k-mesh for the non-self-consistent bands) and 11 min (2,700-point k-mesh for the non-self-consistent bands) on 4 vCPUs (Intel Xeon).", "Together these used 67 vCPU-minutes."]}}